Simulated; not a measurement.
{"step": "AlH(Cp)* → Al(Cp)* + H*", "abbreviations": {"Cp": "cyclopentadienyl, C5H5"}, "face": "IrAl(110)", "about": "Part of a network of reactions for the thermal atomic layer deposition of IrAl on itself. The slab was cut from the crystal at rev-vdW-DF2's lattice (a = 3.006 Å), and is 6.5 Å thick, with its lowest 50% of atoms held and Al and Ir outermost. In rev-vdW-DF2 it had the lowest surface energy, by only 1 to 3%, of 8 endings of 5 low-index faces that aren't polar, each in its smallest cell, at chemical potentials midway between those of the film's equilibria with its two neighbouring solids. In rev-vdW-DF2's tests of this slab with Cl, CO and an adatom, a finer k-mesh than the energies' moved an energy of adsorption by up to 0.04 eV (2.2%), a wider cell (where the site was the same) by 0.02 eV (1.0%), and more held layers by 0.08 eV (4.1%), where the percentages are of those energies' mean size.", "method": "Plane-wave PAW DFT in our DFT code. rev-vdW-DF2 made the structures and vibrations, from starts that learned potentials proposed, and r²SCAN+rVV10, optB88-vdW and RPBE are single points on those structures. optB88-vdW is close kin to rev-vdW-DF2, so their agreement shows little, and RPBE has no dispersion, so it binds large fragments too weakly. A star marks what is adsorbed. Each fragment is alone in its cell on a clean face, where a film that grows is crowded and rough. Energies are electronic, with no zero-point energy unless they say so. The slab is Al32Ir32, with its lowest 32 atoms held, in a cell of 1.02 nm² by 25 Å, with a dipole correction. Its k-mesh is 2×2 shifted for structures and 3×3 for energies, which are extrapolated from a Gaussian smearing of 0.2 eV. Each energy had a search for lower electronic states. rev-vdW-DF2's also tested for a magnet, and the other methods have spin only where it found one. Wavenumbers are with the slab held still, so by the reduced mass the stretch of a bond to one of its atoms is too low, by up to about half where that atom is much the lighter. Reactants and products are each at their lowest found, and apart, from runs that aren't among those timed here. Atoms count as bonded within 1.22 times the sum of their covalent radii plus 0.1 Å, and hollows of different stacking aren't told apart.", "search": "The learned potential PET-MAD began 36 scans and 80 guesses with the bonds half made, and refined the lowest. Another learned potential climbed from 32 copies of the lowest tops. DFT tried 2 of the lowest paths, and a lower one may exist. Moves between sites and conformers are taken to be faster than the step. One calculator jumped between all these structures, which is the likely cause of any warning on its trajectory's energy.", "known_errors": ["Against 15 barriers of small molecules on Ru, Rh, Ir and NiAl, derived from measurements (three are those of functionals that match molecular beams, one of them RPBE), the mean absolute error was 0.41 eV (46% of the mean size) in rev-vdW-DF2, 0.50 (55%) in r²SCAN+rVV10, 0.35 (39%) in optB88-vdW and 0.16 (18%) in RPBE. On average rev-vdW-DF2 put the 7 from the gas 0.56 eV (77%) too low, the 5 splittings on the surface 0.29 eV (31%) too low and the 3 recombinations 0.28 eV (22%) too high. In rev-vdW-DF2, 29 differences between them of over 0.2 eV (0.87 on average) were 58% off, and 86% had the right sign. So rev-vdW-DF2 missed our pass mark (0.2 eV and 25%, with differences under 50% off and 85% right in sign). RPBE met it. Trends between faces are barely tested. No measured case had a halogen, a precursor or a large ligand, or was on Mo or a silicide.", "In all 26 whole reactions that were checked against tabulated enthalpies (of metal halides, carbonyls and RuO₄), all four methods put the way from the gaseous precursor to the film too far uphill, by a mean 1.6 to 1.9 eV a molecule (47% to 57% of the mean size). Their spread doesn't show this error, and how it's shared among the steps is unknown.", "A random 162 steps were searched again on PET-MAD alone, about three times as hard and from another seed. In rev-vdW-DF2 its top was over 0.1 eV lower (about 14% of a typical barrier) in 24, and that much higher in 11. Only 10 of the lower ones were converged saddles that lead to the products, and those were at most 0.5 eV lower.", "As a test of the program alone, VASP made r²SCAN+rVV10 single points on the same structures for 1099 steps of smaller fragments without spin. Its barriers differed from our DFT code's by a mean 0.004 eV (0.6% of their mean size), and by at most 0.03."], "outcome": "The top is a saddle that was converged on DFT's forces, with a negative curvature along its mode. DFT relaxations from its two sides gave the structures before and after it. Those could stop at 0.05 eV/Å, so either may be a shelf and no true minimum. It's the highest point of a path of several stages, not all of which DFT followed. The reactants are still whole on both sides of this saddle, so it only changes how they're bound. A further search went on from there towards the products, and its top lies 0.38 eV lower in rev-vdW-DF2.", "top_above_the_reactants_eV": {"rev-vdW-DF2": 0.64, "r²SCAN+rVV10": 0.67, "optB88-vdW": 0.65, "RPBE": 0.69, "range": "0.05 eV, 8% of their mean size (0.03 eV without RPBE)"}, "reaction_energy_eV": {"rev-vdW-DF2": -0.38, "r²SCAN+rVV10": -0.35, "optB88-vdW": -0.54, "RPBE": -1.06, "range": "0.71 eV, 122% of their mean size (0.19 eV without RPBE)", "signs": "agree"}, "rates": {"about": "By transition-state theory, at kT/h over the highest in free energy of the top and the two sides, with no tunnelling, diffusion or count of equivalent paths. Where two fragments meet, a constant is per site, and is to be multiplied by both coverages. The adsorbate's atoms vibrate harmonically on a rigid slab, with imaginary modes and those under 50 cm⁻¹ raised to that, which understates the entropy of what is loosely bound.", "°C": [200, 300, 400], "forward": {"rev-vdW-DF2_zero_point_change_to_the_top_eV": -0.04, "rev-vdW-DF2_prefactor_over_the_top_at_300_°C_per_s": "6.3e+12", "log10_rate_constant_per_s": {"rev-vdW-DF2": [6.4, 7.6, 8.4], "r²SCAN+rVV10": [6.0, 7.3, 8.1], "optB88-vdW": [6.3, 7.5, 8.3], "RPBE": [5.9, 7.1, 8.0], "range": [0.5, 0.5, 0.4], "range_without_RPBE": [0.4, 0.3, 0.3]}}, "backward": {"rev-vdW-DF2_zero_point_change_to_the_top_eV": -0.07, "rev-vdW-DF2_prefactor_over_the_top_at_300_°C_per_s": "2.5e+10", "log10_rate_constant_per_s": {"rev-vdW-DF2": [0.4, 2.1, 3.3], "r²SCAN+rVV10": [0.2, 2.0, 3.2], "optB88-vdW": [-1.4, 0.6, 2.0], "RPBE": [-7.5, -4.4, -2.2], "range": [7.9, 6.5, 5.5], "range_without_RPBE": [1.8, 1.5, 1.3]}}}, "in_rev-vdW-DF2": {"apart": {"AlH(Cp)*": "Al to 2 Al and 2 Ir; C to 1 Ir (×4); C to 1 Al", "Al(Cp)*": "Al to 2 Al and 2 Ir", "H*": "H to 1 Ir"}, "along_the_path": {"before": {"eV_against_the_top_on_the_structures_mesh": -0.67, "parting_Al1–H12_Å": 1.59, "bonded": "Al to 2 Al and 2 Ir; C to 1 Ir (×4); C to 1 Al"}, "top": {"eV_against_the_top_on_the_structures_mesh": 0.0, "parting_Al1–H12_Å": 1.64, "bonded": "Al to 1 Al and 2 Ir; C to 1 Ir (×4)"}, "after": {"eV_against_the_top_on_the_structures_mesh": -0.54, "parting_Al1–H12_Å": 2.01, "bonded": "Al to 1 Al and 2 Ir; C to 1 Ir (×4); H to 1 Ir"}}, "at_the_top": {"bonds_to_the_slab_Å": {"Al1–Ir(s)": [2.44, 2.62], "Al1–Al(s)": [2.56], "C2–Ir(s)": [2.21], "C4–Ir(s)": [2.24], "C8–Ir(s)": [2.23], "C10–Ir(s)": [2.22]}, "own_bonds_Å": {"C2–C4": 1.45, "Al1–C6": 2.09, "C4–C6": 1.53, "C6–C8": 1.52, "C2–C10": 1.5, "C8–C10": 1.45, "Al1–H12": 1.64}, "bader_charge_e": 0.31, "bader_charges_e": {"Al1": 1.95, "C2": -0.15, "C4": -0.12, "C6": -0.65, "C8": -0.12, "C10": -0.16}, "work_function_eV": {"clean": 5.22, "with_it": 4.19}, "d_band_centre_of_the_bonded_atoms_when_clean_eV": -1.69, "largest_move_of_a_slab_atom_Å": 0.24, "wavenumbers_cm-1": "681i 144 166 176 250 258 330 342 379 401 490 578 589 735 751 857 861 869 909 928 963 967 995 1028 1037 1139 1213 1248 1294 1321 1645 2809 3047 3053 3060 3066", "structure_Å": "Al1 0.00 0.00 1.76; C2 4.01 -1.75 1.93; H3 4.99 -1.76 2.42; C4 3.12 -0.61 1.99; H5 3.45 0.32 2.46; C6 1.70 -1.10 2.28; H7 1.57 -0.99 3.39; C8 1.78 -2.59 1.99; H9 1.04 -3.25 2.46; C10 3.16 -3.00 1.92; H11 3.54 -3.91 2.39; H12 0.15 1.57 2.22; Al(s) 1.38 -0.81 -0.23; Ir(s) 0.52 1.69 -0.18; Ir(s) -1.25 -0.80 -0.17; Ir(s) 3.94 -0.83 -0.08; Ir(s) 2.25 -3.22 -0.09"}}, "notes_on_the_results": {"doubts": ["AlH(Cp)* has a ring that lies on the slab, and holds its Al by only one carbon, so it's well on the way to splitting."]}, "run_times": ["a search for a fragment's poses with the learned potential PET-MAD (76 atoms): 1,025 s on 16 vCPUs (Intel Xeon).", "a search for a step's saddles with the learned potential PET-MAD, 2 runs (76 atoms): 384 to 1,775 s each on 16 vCPUs (AMD EPYC, Intel Xeon).", "rev-vdW-DF2 search for a saddle and its ends in our DFT code, with the learned potential PET-MAD choosing the steps, 3 runs (76 atoms): 516 to 594 s each on 16 vCPUs (AMD EPYC, Intel Xeon).", "rev-vdW-DF2 relaxation of a slab in our DFT code (64 atoms): 18 s on 16 vCPUs (AMD EPYC).", "rev-vdW-DF2 single point on a slab in our DFT code, with a search for lower electronic states, 3 runs (64 to 76 atoms): 13 to 200 s each on 16 vCPUs (AMD EPYC).", "r²SCAN+rVV10 single point on a slab in our DFT code, with a search for lower electronic states, 2 runs (64 to 76 atoms): 79 to 129 s each on 16 vCPUs (AMD EPYC).", "optB88-vdW single point on a slab in our DFT code, with a search for lower electronic states, 2 runs (64 to 76 atoms): 30 to 42 s each on 16 vCPUs (AMD EPYC).", "RPBE single point on a slab in our DFT code, with a search for lower electronic states, 2 runs (64 to 76 atoms): 19 to 76 s each on 16 vCPUs (AMD EPYC, Intel Xeon).", "searches for saddles and their ends with a learned potential, and not DFT (76 atoms): 21 s on one shared H100.", "rev-vdW-DF2 force constants of an adsorbate by finite differences in our DFT code, 2 runs (76 atoms): 530 to 616 s each on 16 vCPUs (Intel Xeon)."]}